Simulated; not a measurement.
{"formula": "Bi2MgO5", "space_group": "Cmcm", "property": "phonon spectrum", "method": {"name": "harmonic phonons by finite displacements in r²SCAN", "program": "Our DFT code for the forces and phonopy 4.13 for the interpolation, with our own scripts for the force constants and sums", "known_error": "In our tests of r²SCAN, 11 of 136 crystals with a measured structure had an imaginary mode, and in 7 crystals whose lowest mode was at 20i to 73i cm⁻¹, VASP's lay within 9 cm⁻¹ of it."}, "notes": ["The force constants are from frozen waves at 6 distinct wavevectors, on a superlattice that is at least 8 Å across.", "The electrons are smeared by 0.15 eV, which weakens any anomaly that comes from the Fermi surface.", "The zone's boundary is listed only where a wave doubles the cell.", "In a metal an imaginary mode can depend on the functional: in our test on a compound without moments, one of about 70i cm⁻¹ in r²SCAN was a real 75 in PBEsol.", "The k-points can move a metal's low modes far: in our tests a denser mesh raised one by half in one metal, and made a large imaginary one real in another.", "The dispersion's lines are in the reciprocal axes of the conventional cell, and run from Γ up to the wave that doubles the primitive cell. A point with * is interpolated, which is least sure for the lowest branches, and can make a real mode imaginary. On a superlattice under 10 Å across, a low mode with * can be off by half or more, as one was in our test of HfVGe.", "A negative frequency is an imaginary one.", "Wavevectors q are in the reciprocal axes of the conventional cell. After ≡ comes the shortest equivalent one.", "The vibrations are calculated without spin–orbit coupling, which can shift them with such heavy atoms."], "caution": "Some of these results are doubtful; see the notes after them.", "structure": {"cell": {"a": 4.254, "b": 10.679, "c": 10.881}, "sites": [["Bi", "8f", 0, 0.1384, 0.0722], ["Mg", "4c", 0, 0.8128, 0.25], ["O", "4c", 0, 0.2434, 0.25], ["O", "8f", 0, 0.0559, 0.6143], ["O", "8f", 0, 0.3127, 0.5823]], "relaxed_in": "r²SCAN", "starting_structure": "a calculated one from the Alexandria database"}, "values": {"has_imaginary_modes": true, "most_imaginary_frequency_cm-1": -510, "most_imaginary_at": "q = (1/2, 1/2, 0)", "highest_frequency_cm-1": 582, "optical_frequencies_at_gamma_cm-1": [52, 64, 74, 79, 95, 101, 115, 131, 134, 148, 154, 155, 171, 182, 190, 201, 206, 212, 217, 241, 256, 263, 268, 274, 274, 279, 284, 293, 299, 305, 320, 330, 344, 372, 381, 388, 426, 429, 442, 448, 460, 521, 554, 560, 580], "frequencies_at_zone_boundary_cm-1": {"q = (1/2, 1/2, 0)": [-510, -230, -201, -58, 58, 66, 78, 82, 95, 103, 122, 133, 135, 143, 145, 154, 169, 174, 174, 183, 188, 192, 194, 226, 230, 247, 262, 286, 289, 291, 302, 312, 312, 321, 346, 356, 361, 366, 376, 387, 438, 447, 449, 455, 524, 550, 550, 570], "q = (1/2, 1/2, 1/2)": [-390, -390, -97, -97, 67, 67, 82, 82, 96, 96, 124, 124, 149, 149, 158, 158, 169, 169, 175, 175, 188, 188, 196, 196, 231, 231, 277, 277, 285, 285, 312, 312, 329, 329, 337, 337, 367, 367, 384, 384, 433, 433, 460, 460, 532, 532, 565, 565], "q = (0, 0, 1/2)": [34, 34, 39, 39, 66, 66, 91, 91, 105, 105, 141, 141, 150, 150, 180, 180, 184, 184, 191, 191, 208, 208, 231, 231, 265, 265, 277, 277, 283, 283, 295, 295, 318, 318, 327, 327, 374, 374, 415, 415, 432, 432, 456, 456, 534, 534, 575, 575], "q = (1, 0, 0) ≡ (0, 1, 0)": [37, 49, 53, 65, 74, 78, 80, 85, 93, 116, 120, 135, 142, 149, 152, 155, 164, 182, 194, 199, 208, 213, 214, 241, 261, 262, 275, 276, 280, 281, 283, 296, 336, 344, 344, 361, 372, 375, 405, 420, 432, 443, 446, 462, 521, 551, 555, 582], "q = (1, 0, 1/2) ≡ (0, 1, 1/2)": [51, 51, 55, 55, 75, 75, 83, 83, 107, 107, 138, 138, 147, 147, 159, 159, 170, 170, 179, 179, 210, 210, 225, 225, 262, 262, 273, 273, 280, 280, 301, 301, 325, 325, 341, 341, 386, 386, 419, 419, 428, 428, 458, 458, 530, 530, 573, 573]}, "dispersion_cm-1": {"(ζ, 0, 0)": {"ζ = 0": [0, 0, 0, 52, 64, 75, 79, 95, 101, 115, 131, 134, 148, 154, 155, 171, 182, 190, 201, 206, 212, 217, 241, 256, 263, 268, 274, 274, 279, 284, 293, 299, 305, 320, 330, 344, 372, 381, 388, 426, 429, 442, 448, 460, 521, 554, 560, 580], "ζ = 1/2*": [-500, -257, -199, -33, 69, 70, 77, 83, 91, 101, 114, 118, 123, 145, 149, 155, 162, 166, 169, 174, 194, 207, 209, 227, 228, 258, 258, 260, 298, 299, 300, 310, 320, 322, 336, 355, 363, 368, 376, 391, 437, 442, 454, 455, 524, 550, 550, 570], "ζ = 1": [37, 49, 53, 65, 74, 78, 80, 85, 93, 116, 120, 135, 142, 149, 152, 155, 164, 182, 194, 199, 208, 213, 214, 241, 261, 262, 275, 276, 280, 281, 283, 296, 336, 344, 344, 361, 372, 375, 405, 420, 432, 443, 446, 462, 521, 551, 555, 582]}, "(0, ζ, 0)": {"ζ = 0": [0, 0, 0, 52, 64, 75, 79, 95, 101, 115, 131, 134, 148, 154, 155, 171, 182, 190, 201, 206, 212, 217, 241, 256, 263, 268, 274, 274, 279, 284, 293, 299, 305, 320, 330, 344, 372, 381, 388, 426, 429, 442, 448, 460, 521, 554, 560, 580], "ζ = 1/2*": [-28, 25, 52, 64, 65, 78, 78, 84, 90, 111, 111, 137, 145, 147, 154, 168, 173, 192, 194, 200, 213, 227, 230, 248, 249, 264, 271, 275, 281, 283, 295, 295, 324, 326, 341, 349, 369, 387, 400, 423, 430, 444, 445, 461, 521, 555, 555, 581], "ζ = 1": [37, 49, 53, 65, 74, 78, 80, 85, 93, 116, 120, 135, 142, 149, 152, 155, 164, 182, 194, 199, 208, 213, 214, 241, 261, 262, 275, 276, 280, 281, 283, 296, 336, 344, 344, 361, 372, 375, 405, 420, 432, 443, 446, 462, 521, 551, 555, 582]}, "(0, 0, ζ)": {"ζ = 0": [0, 0, 0, 52, 64, 75, 79, 95, 101, 115, 131, 134, 148, 154, 155, 171, 182, 190, 201, 206, 212, 217, 241, 256, 263, 268, 274, 274, 279, 284, 293, 299, 305, 320, 330, 344, 372, 381, 388, 426, 429, 442, 448, 460, 521, 554, 560, 580], "ζ = 1/4*": [18, 20, 36, 47, 55, 79, 84, 94, 99, 113, 133, 146, 148, 152, 154, 174, 184, 186, 201, 204, 211, 220, 220, 248, 264, 266, 275, 278, 279, 284, 294, 297, 310, 322, 326, 336, 372, 379, 399, 425, 427, 438, 451, 459, 525, 545, 568, 579], "ζ = 1/2": [34, 34, 39, 39, 66, 66, 91, 91, 105, 105, 141, 141, 150, 150, 180, 180, 184, 184, 191, 191, 208, 208, 231, 231, 265, 265, 277, 277, 283, 283, 295, 295, 318, 318, 327, 327, 374, 374, 415, 415, 432, 432, 456, 456, 534, 534, 575, 575]}}, "density_of_states": {"bin_width_cm-1": 40, "percent_of_modes": [1, 8, 8, 11, 11, 8, 7, 10, 8, 6, 4, 6, 0, 5, 3], "percent_imaginary": 5.1}, "mean_frequency_cm-1": null, "zero_point_energy_meV_per_atom": null, "vibrational_entropy_J_per_K_mol_atoms": null, "isochoric_heat_capacity_J_per_K_mol_atoms": null}, "ground_state": {"method": "r²SCAN", "program": "our DFT code", "energy_above_hull_meV_per_atom": 135, "magnetic_order": "none"}, "notes_on_the_results": {"notes": ["The imaginary modes weren't calculated again with more k-points, although too few can make one where the bands are steep.", "There are imaginary modes at 2 of the 6 wavevectors that were calculated. The lowest calculated mode is 510i cm⁻¹ at q = (1/2, 1/2, 0). It has 100% of its kinetic energy on O. O moves furthest. So the crystal, as calculated, would distort at 0 K.", "The sums over the modes don't count as values, since they need every mode to be real. With every imaginary mode, which is 5.1% of all, taken as a real one of the same size, the sums over the zone give a mean frequency of 261 cm⁻¹, a zero-point energy of 48.5 meV per atom, and at 298 K an entropy of 26.0 and a heat capacity of 21.4 J/(K·mol of atoms). The lowest gap in the spectrum runs from 468 to 521 cm⁻¹.", "It's calculated as a metal, without LO–TO splitting, so if the real crystal has a gap, the top of each band of modes may be too low.", "The remaining notes are on the crystal's structure and ground state.", "Another structure of this formula, one from the Materials Project in space group Pbca, lies 101 meV per atom below the crystal.", "By the formula's charges, its Bi has a partly filled s shell, so in the real crystal those ions may split into two valences and open a gap. In our tests BaBiO₃, SrBiO₃ and BiO₂ were metals with one Bi site, but had gaps in lower forms with two."]}, "run_times": {"this_property": ["Our DFT code, r²SCAN single point (16 atoms, 192 k-points): 23 s on 4 vCPUs (AMD EPYC).", "Our DFT code, r²SCAN single point, 65 runs: from 15 s (16 atoms, 192 k-points) to 75 s (32 atoms, 96 k-points) on 16 vCPUs, summing to 41 min.", "phonopy, phonon spectrum and thermal properties from given force constants (16 atoms): 3 s on 4 vCPUs (Intel Xeon).", "phonopy, phonon density of states from given force constants (16 atoms): 2 s on 4 vCPUs (Intel Xeon).", "phonopy, phonon dispersion from given force constants (16 atoms): 1 s on 4 vCPUs (Intel Xeon).", "Together these used 11 vCPU-hours."]}}